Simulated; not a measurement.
{"formula": "CdZnS2", "space_group": "Pmn2_1", "property": "Bader charges", "method": {"name": "r²SCAN, with Bader's analysis of the density", "program": "our DFT code", "known_error": "In our tests on over 100 crystals, our DFT code's and VASP's mean charges of an element differed by 0.01 e in the median, and by about 0.3 e at most, in perchlorates, where our DFT code's match a calculation with all the electrons."}, "notes": ["A Bader charge is not an oxidation state: in a salt it's usually smaller, and in an alloy it also counts how the atoms share the space.", "Our own script averages the atoms' charges, and gives any maximum of the density on a bond between two like atoms of a non-metal or metalloid to those atoms.", "The remaining notes are on the crystal's structure and ground state.", "The gap in r²SCAN is typically 20 to 30% too narrow, by our tests."], "values": {"mean_charges_e": {"Cd": 0.94, "Zn": 0.98, "S": -0.96}, "mean_basin_volumes_Å3": {"Cd": 19.8, "Zn": 13.6, "S": 27.9}}, "structure": {"cell": {"a": 3.956, "b": 6.984, "c": 6.455}, "sites": [["Cd", "2a", 0, 0.0945, 0], ["Zn", "2a", 0, 0.4223, 0.4976], ["S", "2a", 0, 0.1053, 0.608], ["S", "2a", 0, 0.4367, 0.1322]], "relaxed_in": "r²SCAN", "starting_structure": "a calculated one from the Alexandria database"}, "ground_state": {"method": "r²SCAN", "program": "our DFT code", "energy_above_hull_meV_per_atom": 21, "magnetic_order": "none"}, "notes_on_the_results": {"notes": ["The remaining notes are on the crystal's structure and ground state.", "Another structure of this formula, one built by analogy in space group I-42d, lies 13 meV per atom below the crystal."]}, "run_times": {"this_property": ["Our DFT code, r²SCAN single point with Bader charges (8 atoms, 224 k-points): 20 s on 4 vCPUs (AMD EPYC)."]}}